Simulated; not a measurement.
{"formula": "LiEu3O4", "space_group": "Pnma", "property": "magnetic ordering temperature, exchange couplings and magnons", "method": {"name": "r²SCAN+U (U = 5.4 eV on Eu) linear response, with a classical Monte Carlo", "program": "The DFT code and UppASD 6.0.2", "known_error": "Our tests had too few crystals with such spins to give its error."}, "notes": ["The spins are turned slightly, with all the electrons free to relax, and the energy is mapped on E = −Σ J e·e over pairs of unit vectors, so a positive J favours parallel spins.", "The response is on a k-mesh of 256 points, with 332 empty bands and a smearing of 0.1 eV.", "The Curie–Weiss temperature is much rougher than an ordering temperature, and can have the wrong sign where couplings compete.", "An element's sites are numbered as they come in the structure.", "The remaining notes are on the crystal's structure and ground state.", "r²SCAN can make the volume of a compound of divalent Eu 5% too small.", "r²SCAN can choose the wrong magnetic order in a metal."], "caution": "Some of these results are doubtful; see the notes after them.", "structure": {"cell": {"a": 11.367, "b": 3.447, "c": 11.62}, "sites": [["Li", "4c", 0.1531, 0.25, 0.0959], ["Eu", "4c", 0.1313, 0.25, 0.574], ["Eu", "4c", 0.3591, 0.25, 0.7969], ["Eu", "4c", 0.3991, 0.25, 0.3899], ["O", "4c", 0.022, 0.25, 0.3844], ["O", "4c", 0.2394, 0.25, 0.9614], ["O", "4c", 0.2693, 0.25, 0.2181], ["O", "4c", 0.4449, 0.25, 0.6059]], "relaxed_in": "r²SCAN", "starting_structure": "a measured one from the Crystallography Open Database"}, "values": {"curie_temperature_K": null}, "ground_state": {"method": "r²SCAN", "program": "dft", "energy_above_hull_meV_per_atom": 0, "magnetic_order": "ferromagnetic"}, "notes_on_the_results": {"notes": ["None of the figures below is given as a value, since its Eu has the moment of the trivalent ion, whose real orbital moment cancels its spin, so that the real crystal may lack the model's spins on Eu.", "An oxide or a halide without a gap is often a false metal, whose couplings can be far from the real crystal's.", "In this calculation it is a metal. Its spins are Eu1 6.93, Eu2 6.22 and Eu3 6.83 μB, with what they induce around them.", "The chief couplings in meV, each with the first atom's number of such neighbours: Eu1–Eu2 +3.81 (1 at 3.44 Å), +2.65 (2 at 3.66 Å), +1.44 (1 at 3.66 Å); Eu1–Eu1 +2.69 (2 at 3.45 Å); Eu2–Eu2 +2.02 (2 at 3.45 Å); Eu3–Eu3 +4.86 (2 at 3.45 Å); Eu2–Eu3 +2.13 (2 at 3.57 Å), +1.25 (2 at 3.90 Å). They are chosen by strength, number and nearness, and the strongest left out is Eu1–Eu3 +2.16 (1 at 3.72 Å).", "All of one atom's couplings add up to: Eu1 +26.6, Eu2 +25.1, Eu3 +27.8 meV. The model fades them out between 7 and 14 Å, and each sum is of the faded ones, though the chief couplings are given whole. Couplings that aren't listed change these sums markedly.", "In the model this order is stable against every small turn, so no spiral, canting or other order lies lower.", "In a classical Monte Carlo (UppASD) it orders at 80 K, against 103 K in mean field. The Curie–Weiss temperature is +102 K.", "Magnons, by UppASD's linear spin-wave theory without anisotropy: their band is 11 meV wide, and the stiffness D of ħω = Dq² is 20 meV Å², the geometric mean of three principal values that run from 17 to 24. That is an exchange stiffness A of 1.4 pJ/m. The higher magnons would be broadened by the electrons' spin flips.", "The remaining notes are on the crystal's structure and ground state.", "Its Eu has a moment of about 6 μB, which marks it as trivalent, or nearly so. The real trivalent ion has no moment in its ground state, since its orbital moment, which is left out here, cancels its spin. r²SCAN also puts its one empty majority-spin 4f level at or just above the Fermi level, which closes any real gap or makes it far too narrow.", "r²SCAN puts europium's filled 4f states too high, which often closes a gap, and then makes its magnetic order unreliable. In that functional the crystal's electrons nearly fill whole bands, so the real one may well be a semiconductor."]}, "run_times": {"this_property": ["r²SCAN+U single point (32 atoms, 32 k-points, spin-polarised, light settings): 29 s on 16 vCPUs (Intel Xeon).", "r²SCAN+U single point with exchange couplings (32 atoms, 256 k-points, spin-polarised): 3.9 h on 32 vCPUs (Intel Xeon).", "UppASD, classical Heisenberg Monte Carlo temperature scan with the model's ground state and spin waves (12 spins and 1,816 couplings per cell, supercells of some thousands of spins): 39 s on 16 vCPUs (AMD EPYC).", "Together these used 126 vCPU-hours."]}}